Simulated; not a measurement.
{"material": "amorphous Si₄₈B₃₀Al₁₄Sr₈ oxide", "family": "silicate glasses and oxynitrides", "design": {"base": "Si", "second": "Sr", "second_percent": 8, "third": "B", "third_percent": 30, "fourth": "Al", "fourth_percent": 14, "nitrogen": 0}, "nominal_atomic_percent": {"Al": 5.19, "B": 11.11, "O": 62.96, "Si": 17.78, "Sr": 2.96}, "method": "One cell of this glass, which learned potentials quenched from the melt and DFT then relaxed. One cell's values scatter about the glass's. Springs kept the hot anions from pairing. So fast a quench leaves more disorder than a real glass has, and the composition may really crystallise or unmix. VASP then calculated the cells in r²SCAN+rVV10 at one k-point, without spin. A cell counts as relaxed if no force is over 0.15 eV/Å. A learned potential proposes how the ions follow a strain or a field, and directions in which it slides are pinned. That can leave one cell's modulus a fifth too high. The moduli are Voigt's averages, an upper bound. Neighbours are counted within 1.32 times the cation's usual distance to its three nearest anions, and their means are over the cations. The mean bond length averages each kind of bond's median. The formation energy is from the elements' crystals and molecules, whose runs had their own cutoff and k-meshes, with no correction. The electrons' responses are plain r²SCAN's. The spectrum is of independent electrons on a finer mesh, with the empty bands raised by HSE06's shift. Tauc's line is fitted where α is 30,000 to 200,000 per cm, and no gap is given where it ends well below the cells' lowest transitions. The index is at 633 nm, from ε∞ in a finite field, with that spectrum's dispersion.", "check_against_measurements": {"summary": "Against measurements on dense films and bulk glasses of oxides and oxynitrides, this method's mean error, and its root-mean-square error in a change, were: density 1% low and 5% (45 cases); Young's modulus 18% low and 21% (29 cases); index 1% high and 3% (34 cases); dielectric constant κ 3% low and 37% (76 cases); Tauc gap 13% low and 23% (31 cases, and 1 with no value). Over amorphous materials of all sorts, they were 1% high and 2% for 50 bond lengths, and 1% high and 13% for 53 coordination numbers. No formation energy or thermal conductivity was compared.", "properties": {"density": {"bar": "met", "least_change_taken_as_resolved": "12%"}, "Young's modulus": {"bar": "missed, with an error in a change of 21% (23% among films), against a bar of 11% and 64% for predicting no change", "least_change_taken_as_resolved": "26%"}, "refractive index": {"bar": "missed, with an error in a change of 4.1% among films, against a bar of 3.5% and 19% for predicting no change", "least_change_taken_as_resolved": "7%"}, "dielectric constant κ": {"bar": "missed, with an error in a change of 37% (45% among films), against a bar of 15% and 90% for predicting no change", "least_change_taken_as_resolved": "57%"}, "Tauc gap": {"bar": "missed, with an error in a change of 23%, against a bar of 9% and 39% for predicting no change", "least_change_taken_as_resolved": "26%"}, "mean bond length": {"bar": "missed, with an error in a change of 2.7% among films, against a bar of 2% and 22% for predicting no change", "least_change_taken_as_resolved": "4%"}, "mean coordination number": {"bar": "missed, with an error in a change of 13% (15% among films), against a bar of 10% and 69% for predicting no change", "least_change_taken_as_resolved": "17%"}}}, "atoms_in_the_cell": {"Al": 5, "B": 11, "O": 61, "Si": 17, "Sr": 3}, "density_g_per_cm3": 2.518, "youngs_modulus_gpa": 69.159, "mean_coordination": 4.056, "mean_bond_length_angstrom": 1.74, "formation_energy_ev_per_atom": -2.9, "static_dielectric_constant": 5.303, "refractive_index": 1.527, "tauc_gap_ev": 6.702, "bulk_modulus_gpa": 41.911, "shear_modulus_gpa": 28.228, "electronic_dielectric_constant": 2.305, "hse06_gap_between_levels_at_gamma_ev": 5.578, "failures": [], "structure_from_the_learned_potential": {"cubic_cell_side_angstrom": 11.014, "positions_angstrom": {"Al": [[1.931, 6.397, 0.679], [5.069, 1.406, 1.724], [8.057, 1.676, 6.541], [10.811, 10.305, 8.276], [4.338, 5.778, 10.513]], "B": [[10.581, 6.006, 9.362], [2.67, 8.49, 10.58], [7.349, 6.407, 3.836], [0.662, 8.117, 9.306], [5.935, 5.906, 1.846], [6.248, 3.534, 2.638], [8.441, 5.538, 10.545], [9.069, 10.694, 4.559], [2.894, 6.947, 6.029], [8.369, 3.808, 1.2], [7.43, 9.055, 7.017]], "O": [[3.146, 7.097, 10.478], [9.502, 2.116, 7.365], [3.468, 11.0, 4.753], [7.194, 2.968, 5.72], [1.874, 2.521, 10.138], [5.428, 6.445, 0.722], [7.954, 0.76, 9.683], [3.981, 9.274, 7.968], [8.258, 8.094, 6.563], [10.676, 8.623, 8.541], [9.389, 0.271, 3.389], [5.59, 10.652, 9.426], [8.211, 0.287, 5.441], [7.99, 9.513, 1.927], [10.597, 5.855, 8.017], [8.002, 5.172, 0.756], [5.95, 7.4, 8.165], [0.763, 4.816, 6.006], [5.22, 5.166, 9.157], [6.636, 1.081, 7.429], [7.19, 5.161, 7.226], [6.627, 6.747, 2.705], [7.536, 3.421, 2.379], [9.149, 0.676, 0.897], [9.745, 3.66, 1.598], [3.77, 2.341, 1.032], [9.751, 5.343, 10.172], [3.722, 9.47, 10.639], [1.907, 6.912, 6.966], [1.167, 8.134, 3.247], [2.912, 6.32, 2.247], [10.901, 0.031, 6.735], [0.488, 5.687, 1.298], [6.905, 5.38, 4.63], [9.569, 9.422, 4.753], [1.83, 8.345, 0.836], [1.458, 3.31, 1.638], [8.46, 7.122, 4.13], [10.633, 9.669, 1.62], [10.581, 7.192, 5.728], [3.105, 0.553, 8.94], [2.034, 10.467, 2.458], [4.162, 7.368, 6.242], [0.285, 4.355, 3.587], [5.476, 4.665, 2.307], [3.0, 4.724, 0.108], [2.665, 6.5, 4.735], [6.446, 0.961, 0.804], [6.142, 9.229, 6.44], [7.634, 6.184, 9.639], [5.452, 2.49, 3.133], [0.529, 6.869, 9.915], [0.491, 0.318, 9.454], [3.72, 8.645, 3.361], [4.664, 10.874, 2.454], [7.797, 9.828, 8.077], [9.257, 4.513, 5.449], [1.776, 8.841, 9.521], [1.235, 2.075, 7.671], [8.055, 2.952, 0.083], [0.034, 2.413, 5.327]], "Si": [[2.627, 7.426, 3.377], [9.232, 10.478, 1.959], [1.077, 9.232, 2.025], [7.889, 1.374, 0.18], [7.653, 4.503, 5.799], [0.424, 6.235, 6.695], [0.119, 4.284, 1.946], [9.236, 7.955, 5.277], [4.019, 10.277, 9.243], [5.018, 8.309, 7.223], [10.939, 1.658, 6.781], [2.545, 3.162, 0.415], [3.405, 10.307, 3.346], [10.746, 3.989, 5.061], [6.938, 0.104, 8.662], [1.667, 1.341, 9.065], [6.514, 5.893, 8.52]], "Sr": [[5.914, 8.999, 1.229], [5.629, 0.759, 5.112], [3.192, 4.14, 3.354]]}}, "structure_relaxed_by_dft": {"cubic_cell_side_angstrom": 10.912, "positions_angstrom": {"Al": [[1.795, 6.299, 0.568], [4.972, 1.374, 1.65], [7.956, 1.74, 6.385], [10.169, 10.21, 8.229], [4.257, 5.692, 10.422]], "B": [[10.517, 5.914, 9.269], [2.638, 8.392, 10.474], [7.347, 6.448, 3.808], [0.592, 8.101, 9.268], [5.835, 5.879, 1.906], [6.152, 3.505, 2.686], [8.416, 5.498, 10.526], [9.129, 10.672, 4.496], [3.018, 6.879, 5.925], [8.287, 3.77, 1.285], [7.539, 9.048, 6.926]], "O": [[3.087, 7.007, 10.343], [9.354, 2.175, 7.284], [3.466, 10.723, 4.75], [7.106, 3.039, 5.591], [1.649, 2.387, 10.09], [5.331, 6.35, 0.755], [7.866, 0.884, 9.528], [3.946, 9.167, 7.844], [8.326, 8.074, 6.461], [10.432, 8.545, 8.585], [9.528, 0.4, 3.362], [5.562, 10.531, 9.23], [8.186, 0.332, 5.32], [7.803, 9.628, 2.238], [10.633, 5.787, 7.928], [8.042, 5.168, 0.872], [5.983, 7.38, 8.132], [0.874, 4.718, 5.945], [5.208, 5.12, 9.095], [6.544, 1.088, 7.24], [7.229, 5.136, 7.253], [6.58, 6.752, 2.692], [7.455, 3.42, 2.477], [9.024, 0.641, 0.841], [9.65, 3.473, 1.633], [3.73, 2.297, 0.893], [9.655, 5.198, 10.0], [3.738, 9.336, 10.539], [2.055, 6.822, 6.887], [1.114, 7.987, 3.221], [2.788, 6.142, 2.148], [10.583, 10.9, 6.69], [0.372, 5.581, 1.232], [6.883, 5.512, 4.69], [9.621, 9.389, 4.657], [1.78, 8.25, 0.828], [1.454, 3.245, 1.655], [8.516, 7.105, 4.015], [10.427, 9.497, 1.601], [10.635, 7.136, 5.653], [2.952, 0.469, 8.946], [1.926, 10.353, 2.47], [4.291, 7.32, 6.097], [0.3, 4.337, 3.563], [5.389, 4.654, 2.419], [2.864, 4.636, 10.877], [2.743, 6.402, 4.647], [6.344, 0.892, 0.747], [6.221, 9.228, 6.46], [7.578, 6.205, 9.687], [5.343, 2.426, 3.082], [0.508, 6.812, 9.879], [0.208, 0.264, 9.328], [3.677, 8.491, 3.185], [4.557, 10.761, 2.397], [7.994, 9.899, 7.951], [9.225, 4.534, 5.431], [1.736, 8.791, 9.432], [1.189, 1.954, 7.582], [7.862, 2.975, 0.149], [0.006, 2.352, 5.26]], "Si": [[2.581, 7.274, 3.263], [9.138, 10.449, 2.013], [0.991, 9.103, 2.014], [7.774, 1.388, 0.164], [7.624, 4.548, 5.782], [0.568, 6.159, 6.615], [0.096, 4.189, 1.937], [9.313, 7.915, 5.166], [3.961, 10.152, 9.135], [5.066, 8.258, 7.15], [10.766, 1.599, 6.719], [2.451, 3.088, 0.357], [3.329, 10.139, 3.297], [10.681, 3.94, 5.032], [6.885, 0.185, 8.506], [1.474, 1.201, 9.007], [6.514, 5.87, 8.521]], "Sr": [[5.87, 8.912, 1.237], [5.671, 0.579, 4.868], [3.078, 4.043, 3.424]]}}, "run_times": ["melt and quench on the learned potential PET-MAD-S 1.6 (with VASP's single points, to correct its pressure), 6 runs (97 to 100 atoms): 6,651 to 8,139 s each on 4 vCPUs (AMD EPYC).", "r²SCAN+rVV10 relaxation in VASP, 6 runs (97 to 100 atoms): 227 to 625 s each on 16 vCPUs (AMD EPYC, Intel Xeon).", "r²SCAN response to a field in VASP, 3 runs (97 to 100 atoms): 1,291 to 2,126 s each on 16 vCPUs (AMD EPYC).", "r²SCAN+rVV10 force constants in VASP, 3 runs (97 to 100 atoms): 475 to 581 s each on 16 vCPUs (AMD EPYC, Intel Xeon).", "r²SCAN+rVV10 elastic constants in VASP, 5 runs (97 to 100 atoms): 727 to 1,268 s each on 16 vCPUs (AMD EPYC, Intel Xeon).", "HSE06 levels in VASP, 3 runs (97 to 100 atoms): 131 to 215 s each on 16 vCPUs (AMD EPYC, Intel Xeon).", "r²SCAN optical spectrum in VASP, 3 runs (97 to 100 atoms): 390 to 940 s each on 16 vCPUs (AMD EPYC).", "r²SCAN response to a field in VASP (again, by damped steps, as the Born charges had missed their sum rule) (100 atoms): 1,884 s on 16 vCPUs (AMD EPYC)."]}